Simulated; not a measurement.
{"formula": "SrO", "space_group": "Fm-3m", "property": "the electronic permittivity and Born charges in a chosen functional, on the same structure", "method": {"name": "the electrons' response, starting from the crystal as relaxed in r²SCAN", "program": "our DFT code", "settings": {"functional": "r2scan"}, "run_in": "r²SCAN", "as_run": ["Our DFT code calculated the response to a field by perturbation theory in r²SCAN, on the structure from r²SCAN."], "by_quantity": ["birefringence: r²SCAN, on the structure from r²SCAN, of the electrons alone, at long wavelengths; in size", "electronic permittivity: r²SCAN, on the structure from r²SCAN", "refractive index: r²SCAN, on the structure from r²SCAN, of the electrons alone, at long wavelengths"], "in_general": "Perturbation theory in the chosen functional, with no U, gives the electrons' response to a uniform field, with local fields and exchange and correlation. The structure and magnetic order stay the ground state's, so a difference between functionals is the electrons' alone. Against about 20 crystals' measurements, the mean permittivity in PBEsol was typically 10% high, in r²SCAN 4% high and in HSE06 2% off, more at narrow gaps. Our DFT code, or in a repeat VASP, gives the permittivity and the Born charges, and our own scripts impose the crystal's symmetry and the charges' sum rule, and take square roots for the indices."}, "notes": ["Our DFT code calculated the response to a field by perturbation theory in r²SCAN, on the structure from r²SCAN."], "structure": {"cell": {"a": 5.16}, "sites": [["Sr", "4a", 0, 0, 0], ["O", "4b", 0.5, 0.5, 0.5]], "relaxed_in": "r²SCAN", "starting_structure": "a measured one from the Crystallography Open Database"}, "values": {"electronic_permittivity_in_r²SCAN": 3.52, "refractive_index_in_r²SCAN": 1.875, "birefringence_in_r²SCAN": 0}, "notes_on_the_results": {"notes": ["Electronic permittivity ε∞, with the ions held: 3.52. Well below the gap and above the vibrations, the mean gives a refractive index of 1.875.", "Born charges in e, as means over directions: Sr +2.41, O −2.41."]}, "run_times": {"this_calculation": ["Our DFT code, r²SCAN single point (2 atoms, 7×7×7 k-mesh): 1 s on 4 vCPUs (Intel Xeon).", "Our DFT code, r²SCAN DFPT permittivity and Born charges with their ground state (2 atoms, 7×7×7 k-mesh, 8×8×8 k-mesh for the field's response in a reduced basis): 13 s on 4 vCPUs (Intel Xeon).", "Together these used 56 vCPU-seconds."]}}